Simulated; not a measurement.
{"formula": "Li5ReN4", "space_group": "Pmmn", "property": "band gap", "method": {"name": "HSE06, without phonons or spin–orbit coupling, but for the values that name the coupling", "program": "dft"}, "notes": ["The change that spin–orbit coupling makes to the gap is from HSE06 made self-consistent with it."], "values": {"band_gap_eV": 4.08, "gap_type": "direct", "valence_top_at": "Γ", "conduction_bottom_at": "Γ", "least_direct_gap_eV": 4.08, "band_gap_with_spin_orbit_eV": 4.08, "least_direct_gap_with_spin_orbit_eV": 4.08}, "structure": {"origin_choice": 2, "cell": {"a": 6.602, "b": 6.683, "c": 4.866}, "sites": [["Li", "2a", 0.25, 0.25, 0.1983], ["Li", "8g", 0.0127, 0.5514, 0.2553], ["Re", "2b", 0.25, 0.75, 0.7775], ["N", "4e", 0.25, 0.5219, 0.9815], ["N", "4f", 0.5204, 0.25, 0.427]], "relaxed_in": "r²SCAN", "starting_structure": "a calculated one from the Materials Project"}, "ground_state": {"method": "r²SCAN", "program": "dft", "energy_above_hull_meV_per_atom": 0, "band_gap_eV": 3.32, "band_gap_with_spin_orbit_eV": 3.32, "magnetic_order": "none"}, "notes_on_the_results": {"on_the_method": {"known_error": "In our tests on crystals other than halides to which it gave 4 to 6 eV, HSE06 missed 14 measured band gaps by 0.4 eV on average, nearly always too narrow, and 28 edges of absorption by as much, either way."}}, "run_times": {"this_property": ["HSE06 single point with band energies (20 atoms, 36 k-points, bands at 8 k-points): 17 s on 16 vCPUs (AMD EPYC).", "HSE06 single point (20 atoms, 16 k-points): 7 s on 16 vCPUs (AMD EPYC).", "HSE06+SOC single point (20 atoms, 16 k-points): 37 s on 16 vCPUs (AMD EPYC).", "Together these used 16 vCPU-minutes."]}}